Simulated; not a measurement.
{"film": "amorphous InGaZnO₄ of low density (5.24 g/cm³)", "defect": "one H in an oxygen vacancy", "method": "Plane-wave PAW DFT in VASP 6.6.1, with the potentials In_d, Ga_d_GW, Zn, O and H, at 450 eV, in a periodic amorphous cell of about 72 metal atoms, made self-consistent at the one k-point (¼, ¼, ¼). Each run begins with a rough one in PBEsol, which in a charged cell gives a BRMIX warning, as it starts from neutral atoms. Every run is a single point at a structure that r²SCAN relaxed in our DFT code, in a cell that a learned potential had quenched. A defect's structure is a minimum from a search about one site. It needn't be the lowest there, nor its charge the stable one. The cell has one defect for about 100 O, and a uniform background cancels any charge. Its O are matched to the perfect film's by the least movement, which also names any vacant site, and a distance from the defect is from the nearest of that site and its H. r²SCAN and LAK are meta-GGAs, and HSE06 is a screened hybrid. A shift is a core electron's binding energy, as XPS sees it, less its element's mean in the perfect cell. An initial-state shift has no hole, and is that of the depth of r²SCAN's 1s level, for the metals too. A shift with the hole comes from the cost in total energy of taking an electron from one atom's O 1s, In 3d, Ga 2p or Zn 2p shell and out of the cell, while the valence electrons relax, without spin, and the atoms and the other core electrons are held. That cost less the 1s level's depth is set against its mean over eight O, or two atoms of that metal, drawn at random from the perfect cell, and the difference is added to the initial-state shift. A defect's cell is aligned with the perfect one on the levels of the half of the atoms that lie furthest from the defect. The atoms described are any hydroxyl's O, the nearest metal to any H on metal and, where electrons are trapped, the nearby metal or pair of metals whose spheres gain most s electrons in r²SCAN. Beside an H, those must also match the metals that hold the electrons in our DFT code. If that leaves no O or no metal, the most changed one is added, which is that within 4 Å whose 1s level the defect moves most, up or down. In, Ga and Zn count as bonded to O within 2.65, 2.35 and 2.5 Å, and to H within 2.45, 2.2 and 2.25, and H to O within 1.3.", "film's_making": "The film is modelled by 8 cubic, periodic and stoichiometric cells of 168 atoms, with no surface and no hydrogen of their own. A learned potential cooled each from a melt, at 10 K/ps from 1,900 to 700 K, in a swollen box that it then released, which left it less dense, with wider voids. r²SCAN relaxed the cells to zero pressure, though a cube keeps a shear stress of about 1 GPa, and aged them: it put a vacancy (neutral, and +2) or a proton at each O, or a hydride beside each metal atom, relaxed, undid that and relaxed again, and kept any form that was over 0.04 eV lower with no O–O or metal–metal bond. A wider search can still find lower ones. A sputtered or ALD film isn't made so, and its structure may differ.", "known_errors": "An initial-state shift can have the wrong sign beside a defect: in our first 450 or so defects, r²SCAN's hole added 0.4 to 1.0 eV at a hydroxyl, and took 0.3 to 1.0 eV from a metal with trapped electrons, 0.2 ± 0.1 from a hydride's metal and 0.1 ± 0.2 from an O beside a vacancy. Beside a charged defect that was alone, with no free carriers, the shifts would be roughly 0.2 eV higher for each positive charge and lower for each negative one, which can be 100% of them, and that isn't added. The few drawn atoms leave the zero of the shifts with a hole unsure by about 0.04 eV, or 8% of a shift of 0.5 eV. In five defects' cells, a cutoff of 600 eV or four k-points moved r²SCAN's shifts by at most 0.01 eV, or 2% of their mean size. Between gases, such shifts were within about 5% of those of PySCF with all electrons, though each metal had only two or three gases. No larger cell was tried, and no second code has repeated a film.", "lab_check": "Against hydroxyls' measured O 1s shifts in eight crystalline hydroxides and oxyhydroxides, r²SCAN's were 14% (0.16 eV) off on average, mostly too small, which passes our bar of 25%. LAK's and HSE06's were 12% off. In amorphous InGaZnO₄, ZnGa₂O₄ and ZnAl₂O₄, seven separations of O 1s from a metal's line, less the same in that metal's own oxide, were 92% (0.23 eV) off in r²SCAN, which misses that bar, though the sources themselves scatter by 0.1 to 0.3 eV. The shifts of metal–metal bonds in GaSe and InSe had the right sign and were 33% too small, but are too few for a test. No shift at a vacancy or a hydride was checked.", "series": "XPS shifts: single H atoms in oxygen vacancies in amorphous InGaZnO₄ of low density (5.24 g/cm³)", "cell": {"name": "cell 3, site 144", "atoms_with_no_defect": "In24 Ga24 Zn24 O96", "side_Å": 13.47, "film's_density_g/cm³": 5.24}, "charge": "−1", "hydrogen_is": "H on metal", "metals_about_the_vacant_site_in_the_perfect_film": "In2Zn2", "atoms_within_4_Å_of_the_defect_or_described_below,_by_their_numbers_in_this_cell,_xyz_in_Å": "the vacant site: 0.10 -0.13 1.73; H 167: 0.00 0.00 0.00; In 19: 1.41 -0.64 1.08; Zn 54: -1.52 0.67 -0.01; In 20: 0.53 -0.85 3.69; Zn 59: 0.88 2.36 1.90; O 162: 2.42 1.23 1.43; O 74: -0.95 2.17 -1.58; O 119: -2.63 0.68 1.69; O 96: 0.34 1.91 3.82; O 85: -2.63 -0.07 -1.39; O 103: 2.72 -1.39 -0.32; O 131: -1.06 2.95 1.40; O 114: -1.17 -1.47 4.69; Ga 26: -2.15 -1.58 -2.32; O 80: 2.32 2.13 -1.70; O 128: -2.82 -2.21 1.99; O 125: -0.62 -1.57 -3.27; Ga 27: 2.38 -2.01 -2.06; O 88: -1.93 -2.97 -1.20; O 147: 1.78 -2.43 4.23; O 120: 2.00 -0.63 -3.19; Zn 51: -2.43 1.44 -2.64; O 164: 1.96 0.04 5.18; Ga 41: -3.76 -0.66 2.30", "about_this_form": ["Its H is bonded as at charge +1, and metals nearby trap the two further electrons. Except in Ga-rich films with no In, such forms nearly always lie over their site's form at +1 in HSE06, even with the Fermi level at the conduction edge."], "atoms": [{"line": "O 1s of atom 147", "is": "the most changed O within 4 Å", "neighbours_(and_how_many_O_each_metal_has)": "Ga at 1.85 Å (4 O), Ga at 1.90 Å (5 O), In at 2.09 Å (3 O)", "from_the_defect_Å": 3.79, "in_the_perfect_film": "Ga at 2.02 Å (5 O), Ga at 2.08 Å (4 O), In at 2.14 Å (4 O), In at 2.24 Å (5 O)", "moved_from_there_Å": 1.1, "initial-state_shift_in_r²SCAN_eV": -0.42, "of_which_the_change_from_the_perfect_film_eV": -1.54, "shift_with_the_hole_eV": {"r²SCAN": -0.36, "LAK": -0.37, "HSE06": -0.36}}, {"line": "Zn 2p of atom 54", "is": "the nearest metal to an H on metal", "neighbours": "O at 1.92, 2.03 and 2.24 Å; H at 1.67 Å; nearest metal Zn at 2.88 Å", "from_the_defect_Å": 1.67, "in_the_perfect_film": "O at 1.87, 1.95 and 1.96 Å; nearest metal Ga at 3.10 Å", "moved_from_there_Å": 0.91, "initial-state_shift_in_r²SCAN_eV": 0.74, "of_which_the_change_from_the_perfect_film_eV": -0.06, "shift_with_the_hole_eV": {"r²SCAN": 0.49, "LAK": 0.52, "HSE06": 0.48}}, {"line": "In 3d of atom 19", "is": "a metal with a share of the trapped electrons", "neighbours": "O at 2.06 and 2.15 Å; H at 1.89 Å; nearest metal In at 2.76 Å", "from_the_defect_Å": 1.55, "in_the_perfect_film": "O at 1.99, 2.11, 2.12 and 2.14 Å; nearest metal In at 3.11 Å", "moved_from_there_Å": 0.73, "s_electrons_gained_in_r²SCAN": 0.13, "initial-state_shift_in_r²SCAN_eV": 0.92, "of_which_the_change_from_the_perfect_film_eV": -0.2, "shift_with_the_hole_eV": {"r²SCAN": 0.39, "LAK": 0.33, "HSE06": 0.48}}, {"line": "In 3d of atom 20", "is": "a metal with a share of the trapped electrons", "neighbours": "O at 2.06, 2.09 and 2.25 Å; nearest metal In at 2.76 Å", "from_the_defect_Å": 2.13, "in_the_perfect_film": "O at 2.02, 2.18, 2.20, 2.21 and 2.24 Å; nearest metal Ga at 3.07 Å", "moved_from_there_Å": 0.55, "s_electrons_gained_in_r²SCAN": 0.13, "initial-state_shift_in_r²SCAN_eV": 0.61, "of_which_the_change_from_the_perfect_film_eV": -0.51, "shift_with_the_hole_eV": {"r²SCAN": 0.21, "LAK": 0.19, "HSE06": 0.27}}], "other_atoms_within_4_Å": {"columns": "the atom (and its neighbours), its distance from the defect in Å, its initial-state shift in r²SCAN, and the change in that from the perfect film, in eV", "rows": ["Zn 59 (4 O, was 5 O) 2.61 0.48 0.06", "O 162 (In3Zn) 2.71 0.52 0.00", "O 74 (In2Zn2, was In2Zn) 2.85 -0.15 0.61", "O 119 (Ga2Zn) 2.85 0.26 0.04", "O 96 (InGaZn, was In2GaZn) 2.93 0.64 -0.51", "O 85 (GaZn2) 2.98 -0.44 -0.32", "O 103 (InGaZn) 3.07 0.35 -0.28", "O 131 (InGa2Zn) 3.30 0.02 0.05", "O 114 (InZn3) 3.49 0.49 -0.30", "Ga 26 (4 O) 3.53 -0.59 -0.04", "O 80 (In3) 3.57 -0.42 0.07", "O 128 (GaZn2) 3.60 -0.09 -0.28", "O 125 (In2Ga) 3.68 -0.65 0.03", "Ga 27 (4 O) 3.73 0.02 -0.11", "O 88 (Ga2Zn) 3.74 -0.47 0.01", "O 120 (In2Ga) 3.82 -0.20 -0.03", "Zn 51 (4 O) 3.86 0.05 0.09", "O 164 (InGa2Zn) 3.92 0.38 -0.39", "Ga 41 (4 O) 3.94 -0.03 -0.10"]}, "initial-state_shifts_in_r²SCAN_of_the_cell's_95_O": {"mean_change_from_the_perfect_film_of_the_15_within_4_Å_eV": -0.19, "greatest_eV": {"here": 0.84, "at_the_same_sites_in_the_perfect_film": 1.15}, "number_over_+0.8_eV": {"here": 1, "at_the_same_sites_in_the_perfect_film": 3}}, "rough_addition_to_the_shifts_beside_the_defect_if_it_were_alone,_with_no_background_or_free_carriers,_as_a_point_charge_in_the_film's_calculated_static_permittivity_eV": -0.25, "mean_seconds_for_one_hole_on_16_vCPUs,_with_the_last_two_starting_from_r²SCAN's_orbitals": {"the start in PBEsol": 291, "r²SCAN": 484, "LAK": 532, "HSE06": 2442}, "run_times": ["r²SCAN ground state, with core levels and field gradients, in VASP, 2 runs (168 atoms): 925 to 956 s each on 16 vCPUs (AMD EPYC, Intel Xeon).", "single points with a core hole in r²SCAN, then LAK, then HSE06, in VASP, 4 runs (168 atoms): 3,408 to 4,441 s each on 16 vCPUs (AMD EPYC, Intel Xeon).", "LAK ground state, with core levels and field gradients, in VASP (168 atoms): 750 s on 16 vCPUs (Intel Xeon).", "HSE06 ground state, with core levels and field gradients, in VASP (168 atoms): 3,724 s on 16 vCPUs (AMD EPYC)."]}